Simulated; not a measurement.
{"formula": "ScAlF6", "space_group": "R-3", "property": "refractive index and optical absorption", "method": {"name": "r²SCAN by independent particles, moved to HSE06's gap, without excitons, local fields, phonons or spin–orbit coupling", "program": "dft", "known_error": "In our tests on 54 crystals with direct gaps over 1.2 eV, it missed the refractive index measured below the gap by 3% on average, while Abbe numbers were about a quarter too high, and absorption near the edge was often only half the measured."}, "notes": ["The onsets rest on HSE06's gap, which is too narrow in such halides, and leave out excitons, which lower a real edge and so take back part of that error. In our tests on five, that gap lay from 1.5 eV under the measured edge of absorption to 0.3 above it.", "The remaining notes are on the crystal's structure and ground state.", "The gap of a halide in r²SCAN is typically 25 to 35% too narrow, by our tests."], "structure": {"cell": {"a": 5.223, "c": 13.234}, "sites": [["Sc", "3a", 0, 0, 0], ["Al", "3b", 0, 0, 0.5], ["F", "18f", 0.0817, 0.3138, 0.5787]], "relaxed_in": "r²SCAN", "starting_structure": "a calculated one from the Open Quantum Materials Database"}, "values": {"refractive_index_at_long_wavelengths": 1.41, "electronic_permittivity": 1.98, "refractive_index_at_589_nm": 1.41, "birefringence_at_long_wavelengths": 0.0, "birefringence_at_589_nm": 0.0, "abbe_number": 96, "onset_of_direct_absorption_at_1_per_μm_eV": 9.42, "onset_above_band_gap_eV": 0.01, "onset_of_direct_absorption_at_10_per_μm_eV": 9.49, "direct_absorption_at_589_nm_per_μm": 0, "efficiency_of_an_ideal_solar_cell_0.5_μm_thick_by_direct_absorption_percent": 0.0}, "ground_state": {"method": "r²SCAN", "program": "dft", "energy_above_hull_meV_per_atom": 0, "magnetic_order": "none"}, "notes_on_the_results": {"notes": ["Every transition is moved up by 1.89 eV, which makes the least direct gap 9.41 eV, as in HSE06. That is also its band gap.", "The transition across r²SCAN's least direct gap, at Γ, is forbidden or nearly so: its Kane energy 2|p|²/m is under 0.01 eV. The first transition at that point whose mean Kane energy is 1 eV or more lies 0.51 eV higher. But absorption is strong just above that gap, so the transition across the least direct gap doesn't describe the edge.", "Up to 16 eV, the mean ε₂, smoothed by 0.1 eV, has peaks of 2.6 at 10.0 eV, 1.8 at 12.2 eV and 2.3 at 13.5 eV."]}, "run_times": {"this_property": ["HSE06 single point (8 atoms, 4×4×4 k-mesh): 7 s on 16 vCPUs (AMD EPYC).", "r²SCAN single point with independent-particle optics (8 atoms, 162 k-points, 81-point k-mesh for the optics, 62 bands, k·p interpolation between the k-points): 12 s on 4 vCPUs (AMD EPYC).", "r²SCAN single point with independent-particle optics (8 atoms, 162 k-points, 1 k-point for the optics, 25 empty bands): 4 s on 4 vCPUs (AMD EPYC).", "Together these used 2.9 vCPU-minutes."]}}